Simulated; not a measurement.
{"formula": "Y2RuPt", "space_group": "P4/mmm", "property": "surface energy and work function", "of": {"face": "(0 0 1)", "termination": "half a plane of Pt, with Y at 1.73 Å beneath it as cut"}, "method": {"name": "r²SCAN on a slab", "program": "dft", "known_error": "In our r²SCAN tests, work functions were 0.2 eV too low on average and up to 0.7 (37 faces of 16 crystals), and five elements' mean surface energies within 21% of measurement; compounds' are untested."}, "notes": ["The surface stress is rough: in our test on one face of a metal, it went from 0.8 to 1.9 N/m with the mesh and the thickness.", "The cut leaves half of one plane on each side, and a face that ends in a whole plane can have very different values.", "The cut breaks 33.3 Y–Pt (3.00 Å), 16.7 Pt–Pt (3.46 Å), 8.3 Ru–Pt (3.38 Å) and 8.3 Y–Y (3.45 Å) bonds per nm², for the two new faces together.", "The slab is bare and stoichiometric. A learned potential (PET-OMat) chose its cut and starting positions, from which r²SCAN relaxed it. A reconstruction may have been missed, and no other thickness was tried.", "The values leave out spin–orbit coupling."], "caution": "The crystal's structure or ground state is in some doubt; see the notes after the results.", "values": {"surface_energy_J_per_m2": 1.45, "work_function_eV": 3.89, "tensile_surface_stress_averaged_over_directions_N_per_m": 0.9, "outer_atoms_move_out_from_slab_middle_A": {"Pt": -0.31}}, "structure": {"cell": {"a": 3.464, "c": 6.753}, "sites": [["Y", "2g", 0, 0, 0.2443], ["Ru", "1c", 0.5, 0.5, 0], ["Pt", "1d", 0.5, 0.5, 0.5]], "relaxed_in": "r²SCAN", "starting_structure": "a calculated one from the Alexandria database", "slab": {"atoms": 16, "thickness_A": 13.5, "surface_cell": {"a": 4.9, "b": 4.9, "gamma": 90.0}}}, "ground_state": {"method": "r²SCAN", "program": "dft", "energy_above_hull_meV_per_atom": 0, "magnetic_order": "none"}, "notes_on_the_results": {"notes": ["Another cut of this face gives 1.72 J/m², as the mean of its two sides.", "The remaining notes are on the crystal's structure and ground state.", "Learned potentials relaxed some other structures of this formula and put them higher, and DFT didn't calculate them, so one may still be lower."]}, "run_times": {"this_property": ["The learned potential PET-OMat, first guess at the structure, which DFT may not use (4 atoms): 12 s on 4 vCPUs (AMD EPYC).", "The learned potential PET-OMat, screening and relaxations of candidate slabs, 3 runs (at most 112 atoms): from 14 s (1 face) to 1.8 min (14 faces) on 16 vCPUs, summing to 2.5 min.", "r²SCAN relaxation in a fixed cell, 3 runs (cell with vacuum): from 15 s (16 atoms, 64 k-points, 4 steps) to 75 s (40 atoms, 36 k-points, 5 steps) on 16 vCPUs (Intel Xeon), summing to 2.4 min.", "r²SCAN relaxation in a fixed cell (8 atoms, 121 k-points, cell with vacuum, 4 steps): 25 s on 4 vCPUs (Intel Xeon).", "r²SCAN single point, 4 runs: from 10 s (8 atoms, 1,216 k-points) to 64 s (28 atoms, 96 k-points, cell with vacuum) on 16 vCPUs (Intel Xeon), summing to 2.6 min.", "r²SCAN single point, 4 runs: from 22 s (4 atoms, 2,560 k-points) to 43 s (8 atoms, 256 k-points, cell with vacuum) on 4 vCPUs (Intel Xeon), summing to 2.2 min.", "Together these used 2.2 vCPU-hours.", "These runs were for 4 cuts of its faces together."]}}